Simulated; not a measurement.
{"formula": "Ni8ZnSi2", "space_group": "C2/m", "property": "Bader charges", "method": {"name": "r²SCAN, with Bader's analysis of the density", "program": "our DFT code", "known_error": "In our tests on over 100 crystals, our DFT code's and VASP's mean charges of an element differed by 0.01 e in the median, and by about 0.3 e at most, in perchlorates, where our DFT code's match a calculation with all the electrons."}, "notes": ["Sites are numbered by element in the order of the structure's list, and are given only where an element's atoms differ by 0.05 e or more.", "A Bader charge is not an oxidation state: in a salt it's usually smaller, and in an alloy it also counts how the atoms share the space.", "Our own script averages the atoms' charges, and gives any maximum of the density on a bond between two like atoms of a non-metal or metalloid to those atoms.", "Electrons between the atoms, as in an electride, count as an atom's unless the density has a maximum there."], "structure": {"cell": {"a": 12.321, "b": 3.607, "c": 5.649, "beta": 109.5}, "sites": [["Ni", "4i", 0.1007, 0, 0.469], ["Ni", "4i", 0.1784, 0, 0.9224], ["Ni", "4i", 0.3454, 0, 0.7767], ["Ni", "4i", 0.4602, 0, 0.2736], ["Zn", "2a", 0, 0, 0], ["Si", "4i", 0.2841, 0, 0.3342]], "relaxed_in": "r²SCAN", "starting_structure": "a calculated one from the Alexandria database"}, "values": {"mean_charges_e": {"Ni": -0.18, "Zn": 0.29, "Si": 0.57}, "charges_of_unlike_sites_e": {"Ni1": -0.16, "Ni2": -0.18, "Ni3": -0.24, "Ni4": -0.13}, "mean_basin_volumes_Å3": {"Ni": 10.9, "Zn": 10.9, "Si": 10.1}}, "ground_state": {"method": "r²SCAN", "program": "our DFT code", "energy_above_hull_meV_per_atom": 64, "magnetic_order": "none"}, "notes_on_the_results": {"notes": ["The remaining notes are on the crystal's structure and ground state.", "Another structure of this formula, one from Alexandria in space group Immm, lies 15 meV per atom below the crystal."]}, "run_times": {"this_property": ["Our DFT code, r²SCAN single point with Bader charges (11 atoms, 972 k-points): 43 s on 16 vCPUs (Intel Xeon)."]}}